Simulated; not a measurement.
{"formula": "Rb2Ag2PdCl6", "space_group": "C2/m", "property": "effective masses", "method": {"name": "r²SCAN+rVV10 without spin–orbit coupling or phonons, as the bare bands' conductivity masses, averaged over each edge's carriers at 300 K", "program": "The DFT code and BoltzTraP2 26.3.1"}, "notes": ["A carrier's mass is the harmonic mean over directions.", "The distance to the next band is the least at one k-point, among the states within 0.1 eV of the edge.", "Values are capped at 50 mₑ. A heavier mass is only rough, and the interpolation's noise can make it far too light.", "Coordinates of k are in the reciprocal axes of the conventional cell.", "The remaining notes are on the crystal's structure and ground state.", "r²SCAN+rVV10 puts Cu's and Ag's filled d levels too high, so such a compound's gap is typically 1 to 2 eV too narrow, and can close."], "caution": "Some of these results are doubtful; see the notes after them.", "structure": {"cell": {"a": 15.411, "b": 6.901, "c": 5.478, "beta": 97.57}, "sites": [["Rb", "4i", 0.1968, 0, 0.726], ["Ag", "4i", 0.4612, 0, 0.2425], ["Pd", "2a", 0, 0, 0], ["Cl", "4i", 0.3045, 0, 0.2655], ["Cl", "8j", 0.0795, 0.2327, 0.235]], "relaxed_in": "r²SCAN+rVV10", "starting_structure": "a calculated one from the Alexandria database"}, "values": {"electron_mass_mₑ": 3.7, "electron_masses_by_direction_mₑ": {"along b": 1.4, "along c": 11, "normal to the bc plane": "over 50"}, "electron_density_of_states_mass_mₑ": 7.1, "effective_density_of_conduction_states_at_300_K_per_cm3": 4.7e+20, "conduction_bottom_at": "zone-boundary point k = (0.5, 0.5, −0.5)", "distance_to_the_next_conduction_band_eV": 2.36, "hole_mass_mₑ": 2.7, "hole_masses_by_direction_mₑ": {"along b": 1.7, "along a": 2.9, "normal to the ab plane": 5.6}, "hole_density_of_states_mass_mₑ": 3.4, "effective_density_of_valence_states_at_300_K_per_cm3": 1.6e+20, "valence_top_at": "Γ", "distance_to_the_next_valence_band_eV": 0.16}, "ground_state": {"method": "r²SCAN+rVV10", "program": "dft", "energy_above_hull_meV_per_atom": 30, "magnetic_order": "none"}, "notes_on_the_results": {"notes": ["Electrons, whose edge lies at the zone-boundary point k = (0.5, 0.5, −0.5): 1.42 mₑ along b, 10.9 along c and 250 normal to the bc plane, with a harmonic mean of 3.74. Their density-of-states mass, with all bands and valleys, is 7.06 mₑ. At the edge's own wavevector, the next band lies 3.08 eV higher. Among the states within 0.1 eV of the edge, that vertical distance falls to about 2.36 eV.", "The gap of these bands, 1.65 eV, is well under HSE06's with spin–orbit coupling, 2.81, so their edges may be other states than the real ones, or have other shapes."], "on_the_method": {"known_error": "We have no test on bands as narrow as its electrons', whose masses depend strongly on the functional, and whose real carriers often hop as small polarons."}}, "run_times": {"this_property": ["r²SCAN+rVV10 single point with band energies, 5 runs (11 atoms, 48 k-points): from 7 s (bands at 57 k-points) to 21 s (bands at 260 k-points) on 16 vCPUs, summing to 62 s.", "r²SCAN+rVV10 single point with band energies (11 atoms, 48 k-points, bands at 1 k-point): 15 s on 4 vCPUs (Intel Xeon).", "BoltzTraP2, band interpolation and Boltzmann transport (11 atoms, 5 bands, 575 irreducible k-points): 6 s on 4 vCPUs (Intel Xeon).", "Together these used 18 vCPU-minutes."]}}